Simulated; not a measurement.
{"material": "amorphous Dy₂Si₂O₇ on GaN", "family": "amorphous insulators on GaN and silicon carbide", "design": {"channel": "GaN", "host": "Dy", "guest": "Si", "share": 0.5, "nitrogen": 0}, "what": "band alignment of amorphous Dy₂Si₂O₇ on GaN(0001)", "method": "The line-up is the mean of 10 stacks in r²SCAN, and the insulator's edges are the median of 6 vibrating cells in dielectric-dependent PBE0. All were quenched with the learned potential PET-MAD. The channel's edges are HSE06's, with spin–orbit coupling. The code is our DFT code, but for the channel's lattice and spin–orbit shift and the permittivity, which are VASP's. The interfaces are abrupt, with no interlayer. A stack has a gap if r²SCAN gives it over 0.3 eV at its one k-point. The others are averaged in, and the barriers are unsound if they are the majority. The optical permittivity is from r²SCAN in VASP.", "check_against_measurements": {"summary": "Barriers for holes were compared with 18 photoemission values from three groups, mostly of simple oxides on GaN. A change of insulator within one group's values was 0.63 eV off, against 1.03 eV for predicting no change, but among the metal oxides alone it was hardly better than predicting no change. Barriers for electrons failed the same check (1.6 eV off, no better than no change), and oxynitrides, the interface's own dipole and the other properties are unchecked.", "properties": {"barrier for holes": {"bar": "missed, with an error in a change of 0.63 eV, where 0.5 was allowed and predicting no change gives 1.03", "least_change_taken_as_resolved": "0.65 eV"}}, "failed": {"barrier for electrons": "an error in a change of 1.63 eV, against a bar of 0.50 and 1.60 for predicting no change"}}, "known_limit": "Against 12 measured cases on GaN and SiC, ten of this method's conduction edges were within about 0.8 eV, as often high as low. MgO's was about 3 eV too low, and that of an oxide of Al and Ti 1.5 eV too high. So a change in the barrier for electrons between insulators was no better than predicting none. Where our DFT code holds a lanthanide's 4f shell in the core, it uses pslibrary's PAW files with an added f projector. That projector was set by agreement with VASP, so a repeat in VASP isn't wholly independent.", "caveats": ["The learned potential treated Dy as Y. DFT has Dy with its 4f shell in the core, so the edges leave out any 4f levels.", "By our own rule, a cell is partly crystallised if its cations' strongest Bragg peak is over half a perfect crystal's. Glassy ones have 0.15 to 0.4 of it, and some lie between.", "The hybrid's gaps of these glasses can miss those of real films by about 2 eV either way. Silica's is 9.9 eV against a measured 8.9 (Afanas'ev and Stesmans, 2000), and MgO's barriers on GaN are 2.3 eV for holes and 0.1 for electrons, against a measured 1.2 and 2.8 (Supardan and colleagues, 2019)."], "against_photoemission": "This very pair wasn't compared. In the check's SiO₂ on GaN, the barrier for holes is within 0.1 eV of the median of 2 series of measurements (whose values span 1.2 eV). This design may miss by another amount.", "percent_of_stacks_with_a_gap": 100.0, "channel_gap_ev": 3.154, "values": {"electron_barrier_ev": 2.945, "hole_barrier_ev": 1.16, "insulator_gap_ev": 7.259, "density_g_cm3": 5.435, "optical_permittivity": 2.987}, "standard_errors_of_sampling": {"electron_barrier_ev": 0.092, "hole_barrier_ev": 0.09, "insulator_gap_ev": 0.071, "density_g_cm3": 0.064, "optical_permittivity": 0.024}, "partly_crystallised_but_counted_with_the_rest": {"stacks": "0 of 10", "cells_of_the_glass": "0 of 6"}, "definitions": "The barrier for holes is the channel's valence edge less the insulator's, and that for electrons is the insulator's conduction edge less the channel's. By our own rule, the glass's valence edge passes over one filled level for every 20 anions, which in oxides usually puts it 0.2 to 0.7 eV under the highest, and with nitrogen can put it further. Its conduction edge passes over up to as many empty levels that are spread over fewer than ten atoms.", "run_times": ["r²SCAN and HSE06 on the channel's crystal in our DFT code (4 atoms): 11 s on 16 vCPUs (Intel Xeon).", "melt, quench and vibrations of the glass with PET-MAD, 6 runs (110 atoms): 1,764 to 3,794 s each on 4 vCPUs (AMD EPYC).", "r²SCAN relaxation of the glass in our DFT code, 6 runs (110 atoms): 126 to 556 s each on 16 vCPUs (AMD EPYC, Intel Xeon).", "levels of the glass in our DFT code, once with HSE06 and twice with dielectric-dependent PBE0, 6 runs (110 atoms): 210 to 660 s each on 16 vCPUs (AMD EPYC, Intel Xeon).", "melt and quench of the insulator on the channel with PET-MAD, 10 runs (287 atoms): 1,273 to 1,642 s each on 16 vCPUs (AMD EPYC, Intel Xeon).", "r²SCAN relaxation of the stack in our DFT code, 10 runs (377 atoms): 651 to 1,443 s each on 16 vCPUs (Intel Xeon)."]}